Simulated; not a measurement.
{"formula": "Mn2Zn", "space_group": "I4/mmm", "property": "electric field gradients and quadrupole couplings", "method": {"name": "r²SCAN", "program": "dft", "known_error": "In our tests on 74 crystals, none a known magnet or with a U, 83 quadrupole couplings lay typically 10% from the measured ones, but small ones can be far off, and in four salts with nearly degenerate d orbitals Fe's Mössbauer splittings were mostly 1.6 to 3 times too large."}, "notes": ["The gradients are for atoms at rest. Vzz is the tensor's principal value of largest size. A coupling is the size of eQVzz/h, for the isotope's tabulated quadrupole moment Q (Stone, IAEA, INDC(NDS)-0833, 2021).", "The gradients are those of the magnetic state, whose order, uneven filling of the orbitals or slight distortion can give a site a gradient or an asymmetry that the structure's symmetry forbids. Where it makes a site's atoms differ, the largest is given. An NQR line leaves out the hyperfine field of that order, which would split it.", "The remaining notes are on the crystal's structure and ground state.", "r²SCAN can give a metal moments that are too large, or that the real one lacks, and can choose the wrong order.", "r²SCAN's large moments on Mn made several metals' volumes over 5% too large in our tests."], "caution": "Some of these results are doubtful; see the notes after them.", "structure": {"cell": {"a": 3.108, "c": 8.862}, "sites": [["Mn", "4e", 0, 0, 0.3323], ["Zn", "2a", 0, 0, 0]], "relaxed_in": "r²SCAN", "starting_structure": "a calculated one from the Alexandria database"}, "values": {"sites": {"Mn": {"Vzz_1e21_V_per_m2": -0.79, "asymmetry": 0.0, "Vzz_axis": "along c (towards a neighbouring Zn)", "isotope": "55Mn", "quadrupole_coupling_size_MHz": 6.32, "highest_NQR_line_MHz": 1.9}, "Zn": {"Vzz_1e21_V_per_m2": -0.29, "asymmetry": 0.0, "isotope": "67Zn", "quadrupole_coupling_size_MHz": 0.87, "highest_NQR_line_MHz": 0.261}}}, "ground_state": {"method": "r²SCAN", "program": "dft", "energy_above_hull_meV_per_atom": 0, "magnetic_order": "antiferromagnetic"}, "notes_on_the_results": {"notes": ["By Löwdin's projections, Mn's d orbitals hold 5.67 electrons, and dxy + dx²−y² − (dxz + dyz)/2 − dz² is +0.01, with z along the axis of Vzz. These counts move charge from anions to cations, so they compare only between sites with like neighbours, and to about 0.03 electron. A positive imbalance makes Vzz more positive, but uneven p orbitals, which aren't counted, often outweigh it.", "At Zn, a coarser mesh of k-points may change the gradient by up to a quarter, or by 0.04 × 10²¹ V/m² where it is small."]}, "run_times": {"this_property": ["r²SCAN single point with electric field gradients, 2 runs (6 atoms, spin-polarised): 11 s (2,000 k-points) and 26 s (4,732 k-points) on 16 vCPUs.", "r²SCAN single point (6 atoms, 968 k-points, spin-polarised): 39 s on 4 vCPUs (Intel Xeon).", "Together these used 12 vCPU-minutes."]}}